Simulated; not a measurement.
{"formula": "BaNb2O6", "space_group": "Pbam", "property": "relaxed structure and formation energy", "method": {"name": "r²SCAN", "program": "dft", "known_error": "On oxides and halides in our tests, it missed measured formation enthalpies by 0.07 eV per atom and volumes by 1% on average. Its competing phases and elements may have used one too. Put on one zero, their energies agreed within 0.13 meV per atom in nine of ten, but about one magnetic run in fifty ended in another state."}, "notes": ["The hull is built from a list of measured and predicted phases of these elements, in the same method. Most of those were relaxed by a learned potential and then loosely by DFT, which in a few left the potential's cell as it was.", "In our tests the cohesive energies of 22 transition metals missed by 0.4 eV per atom on average, and a compound carries its elements' errors in proportion.", "A label such as O1 counts that element's sites, in the structure's order.", "The formation energy is relative to bcc Ba, bcc Nb and O₂ molecules.", "In a wide-gap oxide of Ti, V, Nb, Ta, Mo or W, the gap in r²SCAN is typically 0 to 15% below the measured edge of absorption, by our tests."], "values": {"formation_energy_eV_per_atom": -3.121, "energy_above_hull_meV_per_atom": 0, "cohesive_energy_eV_per_atom": 6.67, "band_gap_eV": 3.09, "gap_is_direct": false, "least_direct_gap_eV": 3.63, "density_g_per_cm3": 5.57, "volume_Å3_per_atom": 13.9, "magnetic_order": "none", "dimensions_of_bonding": 3, "is_polar": false, "nearest_neighbours_Å": {"Nb–O": 1.87, "Ba–O": 2.73}, "neighbours": {"Ba": "10 O (4 at 2.73, 4 at 2.91 and 2 at 2.96 Å) [2 more O at 3.69 Å]", "Nb": "6 O at 1.87 to 2.21 Å [NbO₆ octahedron, uneven bonds, angles 76 to 109°]", "O1": "2 Nb at 1.97 Å (163° apart) and 1 Ba at 2.96 Å", "O2": "2 Nb at 1.87 and 2.14 Å (133° apart) and 2 Ba at 2.91 Å", "O3": "2 Nb at 1.88 and 2.21 Å (104° apart) and 2 Ba at 2.73 Å"}, "shortest_distances_of_other_pairs_Å": {"Nb–Nb": 3.22, "Ba–Nb": 3.76, "Ba–Ba": 3.9}, "lowest_mixture_of_other_formulas": [{"formula": "BaNb4O11", "space_group": "P6_322", "share_of_atoms": 0.593, "formation_energy_eV_per_atom": -2.998, "structure_is_from": "the Materials Project"}, {"formula": "Ba2Nb2O7", "space_group": "Cmc2_1", "share_of_atoms": 0.407, "formation_energy_eV_per_atom": -3.176, "structure_is_by_analogy": true}], "energy_above_that_mixture_meV_per_atom": -51}, "measured": ["Measured at an unlisted temperature, in space group P2_1/c: a = 3.952 Å, b = 6.049 Å, c = 10.434 Å and β = 90.35° (Zhurnal Neorganicheskoi Khimii 35, 1609, 1990; COD 1534920). The relaxed volume is 0.3% larger. The relaxed crystal is more symmetric than the measured one: its cell's shape differs by strains of up to 1.5%, and its atoms are displaced by up to 0.12 Å.", "Measured on BaNb2O6 (C2221): band gap 3.77 eV (powder, diffuse reflectance).", "Measured on BaNb2O6 (C2221): band gap 3.84 eV (powder, diffuse reflectance).", "Measured on Ba(NbO3)2 (phase not stated): density 5.44 g/cm³.", "Measured on BaNb2O6 (orthorhombic): density 5.44 g/cm³ (298 K).", "Measured on BaNb2O6 (P21/c): volume 13.86 Å³/atom (diffraction)."], "structure": {"cell": {"a": 6.13, "b": 10.47, "c": 3.897}, "sites": [["Ba", "2a", 0, 0, 0], ["Nb", "4h", 0.0447, 0.3483, 0.5], ["O", "4g", 0.0925, 0.3483, 0], ["O", "4h", 0.1136, 0.8048, 0.5], ["O", "4h", 0.1955, 0.5397, 0.5]], "relaxed_in": "r²SCAN", "before_relaxation": {"source": "a measured one from the Crystallography Open Database", "space_group": "P2_1/c", "cell": {"a": 3.952, "b": 6.049, "c": 10.434, "beta": 90.35}, "sites": [["Ba", "2a", 0, 0, 0], ["Nb", "4e", 0.469, 0.0465, 0.3496], ["O", "4e", 0.007, 0.584, 0.15], ["O", "4e", 0.499, 0.116, 0.803], ["O", "4e", 0.499, 0.698, 0.964]]}}, "notes_on_the_results": {"notes": ["DFT reaches this structure both by itself and after a learned potential has taken the relaxation's first steps. No distortion of lower symmetry was looked for, except any that an order of spins or orbitals brings, so the crystal may be unstable against one.", "The crystal's relaxation began in space group P2_1/c with 18 atoms in the primitive cell, and ended within 0.03 Å of the higher symmetry of space group Pbam.", "Through its 10 O, Ba shares faces with 2 Ba and 4 Nb, and corners with 8 Nb. Through its 6 O, Nb shares faces with 2 Ba, an edge with 1 Nb, and corners with 4 Ba and 4 Nb (Nb–O–Nb 133 to 163°).", "Another structure of this formula, a measured one (COD 1534920) in space group P2_1/c, is level with the crystal, and has nearly the same volume.", "No moments survive from a start with parallel spins.", "The band gap is indirect, from the zone-boundary point k = (0, 0, 0.5) to Γ. The least direct gap lies at Γ. Here k is in the reciprocal axes of the conventional cell."]}, "run_times": {"relaxation_and_ground_state": ["r²SCAN single point, 2 runs (18 atoms, 36 k-points, spin-polarised): 12 to 16 s each on 4 vCPUs (AMD EPYC).", "r²SCAN relaxation, 4 runs (18 atoms): from 9 s (30 k-points, 5 steps) to 22 s (36 k-points, 16 steps) on 16 vCPUs (AMD EPYC), summing to 60 s.", "r²SCAN single point with band energies (18 atoms, 36 k-points, bands at 103 k-points): 9 s on 16 vCPUs (AMD EPYC).", "r²SCAN single point with band energies (18 atoms, 36 k-points, bands at 25 k-points): 14 s on 4 vCPUs (AMD EPYC).", "Together these used 21 vCPU-minutes."]}}